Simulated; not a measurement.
{"property": "adsorption energy", "adsorbate": "O3", "adsorbate_name": "ozone", "adsorbate_formula": "O3", "surface": "bare CoSi₂(111), ending in a Si–Co–Si trilayer", "series": ["Adsorption of oxidants on bare CoSi₂(111), ending in a Si–Co–Si trilayer, changing the oxidant", "Adsorption of O3 on bare silicides and aluminides, changing the compound"], "definition": "The energy of the slab with one adsorbate, less those of the relaxed clean slab and the free adsorbate, so that a negative one means binding. It has no zero-point, thermal or spin–orbit term.", "method": "Plane-wave PAW DFT, with a dipole correction and Gaussian smearing of 0.2 eV, extrapolated to none. r²SCAN+rVV10 relaxed the slabs at a cutoff of 570 eV with a shifted 3×3 mesh. rev-vdW-DF2 and vdW-DF2 each relaxed the lowest structure and its references again, with no search of its own (so a looser form may be lower in it) and with the slab scaled to its own lattice, at 510 eV (570 for vdW-DF2). The free adsorbate is in a box, at Γ with 0.01 eV of smearing. The DFT code's cutoffs are the middle of a smooth edge, and its single points have its search for lower electronic states. The slab's runs have no spin.", "slab": "The slab was cut from the bulk crystal, with 3 Si–Co–Si trilayers. The lowest is held at the bulk's places. Its cell has 54 Si and 27 Co, and one adsorbate on one side, which is 0.91 per nm².", "search": "The learned potential PET-MAD with D3 and another learned potential proposed poses from 208 starts and 24 further moves. DFT took a few steps in 12 trials, and went on to relax 4. The search was for the whole molecule, and didn't look for its reactions, whose products may lie much lower. Starts were put in contact, so a barrier may lie between the gas and a structure here.", "known_errors": "This sort of face wasn't checked against measurements. On others r²SCAN+rVV10 mostly bound small adsorbates too strongly, with mean errors of 23% for atoms, radicals and CO on bare metals, 31% for other molecules there and 41% on bare conducting compounds. Against the RPA on its own structures, on Cu, Ru, Mo and TiN, r²SCAN+rVV10 bound molecules more strongly by 0.42 eV on average (44%, in 38 cases), and atoms and radicals by 0.45 eV (12%, in 17). rev-vdW-DF2 did so by 21% and 13%. In 70 random cases, two searches that were at least as thorough as this one differed by over 0.05 eV in five (by up to 1.2 eV, or about 50%), and in a sixth only one of them found a minimum with the molecule whole. So a lower structure is missed in a few per cent or more. In 25 cases, 1.3 to 2 times the area moved the energy by 0.02 eV on average (1%), and 0.19 at most. On ten metallic faces two more held layers moved CO's and O's energies by 0.06 eV on average (2%), and by 0.13 at most.", "adsorption_energy_eV": {"r²SCAN+rVV10": -3.83, "rev-vdW-DF2": -3.32, "vdW-DF2": null}, "why_null": {"vdW-DF2": "It didn't keep this form in that functional. It is split into 3 × O (bonded to the surface's Co and Si). Within the adsorbate 2 O–O bonds opened. Within the slab 3 Si–Si bonds opened."}, "agreement": "The 2 functionals agree on the sign. They span 0.51 eV, or 13% of r²SCAN+rVV10's value.", "lower_product_from_another_start": {"about": "So in r²SCAN+rVV10 the whole adsorbate is at best metastable. The barrier to this wasn't calculated and may be high, and other products may lie lower.", "binding": "It is split into 2 × O (bonded to the surface's Si) and O (bonded to the surface's Co and Si). Within the adsorbate 2 O–O bonds opened. Within the slab 4 Co–Si bonds opened and 4 Co–Si bonds formed.", "energy_from_the_same_zero_eV": {"r²SCAN+rVV10": -11.93, "rev-vdW-DF2": -10.96, "vdW-DF2": -11.07}}, "log10_of_the_desorption_rate_per_s": {"about": "Only an estimate, which takes the binding energy for the barrier. Its prefactor of 1e16 per second is assumed, and could be off by two or three powers of ten. Each 0.1 eV of error in the energy is about another, and r²SCAN+rVV10 mostly binds too strongly, so the true rate is probably higher, and may lie outside the range. A reaction may come first.", "150 °C": {"r²SCAN+rVV10": -30, "range_over_the_functionals": [-30, -24]}, "300 °C": {"r²SCAN+rVV10": -18, "range_over_the_functionals": [-18, -13]}}, "in_r²SCAN+rVV10": {"geometry": {"about": "A bond here is a distance within 0.4 Å of the sum of two covalent radii, or 0.3 Å with H.", "binding": "2 of its O are each bonded to 1 Co and 1 Si of the surface.", "bonds_to_the_surface": {"adsorbate O (which had bonds to 1 O) to surface Si": {"ang": [1.77, 1.77], "bond_index_ICOBI": [0.55, 0.55]}, "adsorbate O (which had bonds to 1 O) to surface Co": {"ang": [2.0, 2.01], "bond_index_ICOBI": [0.23, 0.23]}}, "height_of_its_lowest_O_over_the_outermost_Si_ang": 1.26, "its_most_changed_bonds_free_and_adsorbed_ang": {"O–O": [[1.257, 1.489], [1.257, 1.489]]}, "largest_move_in_the_slab_but_for_H_ang": {"Si": 0.25}, "shortest_distance_to_its_periodic_images_ang": 9.03}, "parts_of_the_energy_eV": {"straining_the_slab": 0.37, "straining_the_adsorbate": 2.32, "joining_the_two_in_those_shapes": -6.52}, "rVV10's_term_within_the_whole_eV": -0.23, "bader_charges_e": {"net_on_the_adsorbate's_atoms": -1.61, "at_its_closest_bonds_before_and_after": {"surface Si": [0.41, 1.57], "adsorbate O (which had bonds to 1 O)": [-0.12, -0.79], "surface Co": [-1.02, -0.59]}}, "dipole_of_the_free_adsorbate_debye": 0.65, "work_function_clean_and_covered_eV": [5.33, 5.32], "d_band_centre_of_the_clean_site_from_the_fermi_level_eV": {"Co": -1.28}, "vibrations": {"about": "Harmonic and unscaled. The slab is fixed but for atoms bonded to the adsorbate (unless 6.5 or more times as heavy as their partner), so some modes are partly the slab's. The zero-point change is with all of it fixed. The adsorbed list has only modes with over 12% of their kinetic energy on the adsorbate. Modes against the surface are rough, and those under 100 cm⁻¹ aren't listed.", "free_per_cm": [1244, 1152, 749], "adsorbed_per_cm": [742, 702, 602, 516, 417, 395, 299, 293, 257, 238, 222, 199, 149, 140, 134], "change_of_zero_point_energy_on_adsorption_eV": 0.03}, "structure": {"about": "In Å, from the slab's nearest atom, with z along the outward normal.", "cell_ang": [[11.259, 0.0, 0.0], [-5.629, 9.75, 0.0], [0.0, 0.0, 25.0]], "adsorbate": ["O 0.04 -1.31 1.19", "O 1.22 -0.70 1.88", "O 1.16 0.62 1.20"], "nearest_atoms_of_the_slab": ["Si 0.00 0.00 0.00", "Co 0.24 -2.27 -0.55", "Co 2.09 0.92 -0.55", "Si -1.74 -3.43 -0.08", "Si 2.10 3.22 -0.08", "Si -1.67 -1.23 -1.51", "Si 0.22 2.06 -1.51", "Si 2.17 -3.44 -0.06", "Si 4.06 -0.16 -0.06", "Si 2.10 -1.21 -1.49", "Co -1.71 0.99 -0.82"]}}, "as_the_other_functionals_relaxed_it": {"rev-vdW-DF2": {"lattice_longer_by_percent": 0.8, "bond_from_its_O_to_Si_ang": 1.77}}, "orbital_levels_from_the_vacuum_eV": {"about": "An empty level within 1.2 eV of the vacuum is left out.", "r²SCAN+rVV10": {"free_adsorbate": {"highest_filled": -8.2, "lowest_empty": -6.0}}}, "runs_below": "They are those on the slab with its adsorbate, and any that ran out of memory. The references' had like inputs, and are left out with their warnings. The first steps were stopped after six on purpose, which the DFT code can call a failure.", "run_times": ["relaxations with a learned potential, and not DFT (84 atoms): 20 s on one shared H100.", "search for poses with the learned potential PET-MAD-S 1.6.0 and D3 (84 atoms): 790 s on 16 vCPUs (AMD EPYC).", "r²SCAN+rVV10 first steps from several poses in the DFT code, 4 runs (84 atoms): 339 to 2,177 s each on 8 vCPUs (AMD EPYC, Intel Xeon).", "r²SCAN+rVV10 relaxation, 2 runs (84 atoms): 367 to 814 s each on 8 vCPUs (AMD EPYC).", "r²SCAN+rVV10 forces at displaced structures, for vibrations, in the DFT code (84 atoms): 4,409 s on 8 vCPUs (Intel Xeon).", "r²SCAN+rVV10 single point, 2 runs (84 atoms): 306 to 406 s each on 8 vCPUs (AMD EPYC).", "rev-vdW-DF2 relaxation, 2 runs (84 atoms): 138 to 546 s each on 8 vCPUs (AMD EPYC, Intel Xeon).", "rev-vdW-DF2 single point, 2 runs (84 atoms): 53 to 196 s each on 8 vCPUs (AMD EPYC, Intel Xeon).", "vdW-DF2 relaxation, 2 runs (84 atoms): 227 to 921 s each on 8 vCPUs (AMD EPYC).", "vdW-DF2 single point, 2 runs (84 atoms): 112 to 147 s each on 8 vCPUs (Intel Xeon)."]}